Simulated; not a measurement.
{"formula": "Cd3BeSe4", "space_group": "P-43m", "property": "quasiparticle band gap", "method": {"name": "G₀W₀ from r²SCAN, without phonons or spin–orbit coupling, but for the values that name the coupling", "program": "dft", "known_error": "In our tests on 44 semiconductors without heavy atoms, none an oxide, G₀W₀ from r²SCAN missed the measured band gap by 0.15 eV on average, and was more often too wide."}, "notes": ["For the gap with spin–orbit coupling, each band edge is moved as the coupling moves it in r²SCAN.", "The DFT code gives the quasiparticle levels, and our own scripts extrapolate them in plane waves and k-points and interpolate them onto a denser mesh of k-points."], "structure": {"cell": {"a": 5.855}, "sites": [["Cd", "3c", 0, 0.5, 0.5], ["Be", "1a", 0, 0, 0], ["Se", "4e", 0.2238, 0.2238, 0.2238]], "relaxed_in": "r²SCAN+rVV10", "starting_structure": "a calculated one from the Alexandria database"}, "values": {"band_gap_eV": 2.38, "gap_type": "direct", "valence_top_at": "Γ", "conduction_bottom_at": "Γ", "least_direct_gap_eV": 2.38, "numerical_error_eV": 0.05, "quasiparticle_weight_at_valence_top": 0.78, "quasiparticle_weight_at_conduction_bottom": 0.81, "gap_between_the_same_states_in_r²SCAN_eV": 1.68, "gap_between_the_same_states_with_bare_exchange_eV": 7.4, "band_gap_with_spin_orbit_eV": 2.27, "least_direct_gap_with_spin_orbit_eV": 2.27}, "ground_state": {"method": "r²SCAN+rVV10", "program": "dft", "energy_above_hull_meV_per_atom": 37, "band_gap_eV": 1.63, "magnetic_order": "none"}, "notes_on_the_results": {"notes": ["G₀W₀ starts from r²SCAN without rVV10, whose gap on this structure is 1.68 eV.", "On 64 k-points, with the screening and the empty bands cut off at 100 eV, G₀W₀'s gap is an unconverged 2.28 eV. Extrapolating the mesh, from 32 and 64 points, changes that by +0.01 eV. Extrapolating the basis, by runs with harder PAW files and cutoffs of up to 260 eV on a coarser mesh, and by a remainder that is fitted to higher cutoffs in small cells, changes it by +0.09 eV. The numerical error is about ±0.05 eV, mostly from the basis."]}, "run_times": {"this_property": ["G₀W₀@r²SCAN quasiparticle energies with their ground state, 7 runs (8 atoms): from 6 s (4 k-points, 519 bands, 100 eV screening cutoff) to 42 s (4×4×4 k-mesh, 519 bands, 100 eV screening cutoff) on 4 vCPUs (AMD EPYC), summing to 2.5 min.", "r²SCAN single point, 2 runs (8 atoms): 6 s (54 k-points) and 11 s (256 k-points) on 4 vCPUs (AMD EPYC).", "r²SCAN single point with band energies, 2 runs (8 atoms, 54 k-points): 7 s (bands at 6 k-points) and 8 s (bands at 19 k-points) on 4 vCPUs (AMD EPYC).", "r²SCAN+SOC single point with band energies (8 atoms, 54 k-points, with a search for the band edges over many further k-points): 3 s on one H100 GPU.", "Together these used 12 vCPU-minutes and 3 s of an H100."]}}